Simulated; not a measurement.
{"formula": "Zr6FeNi", "space_group": "Amm2", "property": "magnetic ordering temperature, exchange couplings and magnons", "method": {"name": "r²SCAN linear response, with a classical Monte Carlo", "program": "The DFT code and UppASD 6.0.2"}, "notes": ["The spins are turned slightly, with all the electrons free to relax, and the energy is mapped on E = −Σ J e·e over pairs of unit vectors, so a positive J favours parallel spins.", "The Curie–Weiss temperature is much rougher than an ordering temperature, and can have the wrong sign where couplings compete.", "A coupling's neighbours are the number of such pairs that an atom of its first site has, on average.", "An element's sites are numbered as they come in the structure.", "The remaining notes are on the crystal's structure and ground state.", "r²SCAN puts the magnetic metals Cr, Fe and Co too low in energy beside many of their compounds, so one that has been made can seem unstable, most of all where that element is among its competing phases.", "r²SCAN can give a metal moments that are too large, or that the real one lacks, and can choose the wrong order."], "caution": "Some of these results are doubtful; see the notes after them.", "values": {"neel_temperature_K": 350, "mean_field_temperature_K": 504, "curie_weiss_temperature_K": 238, "model_keeps_the_order": true, "magnon_bandwidth_meV": 314, "fastest_magnon_speed_km_per_s": 83, "slowest_magnon_speed_km_per_s": 33, "mean_spins_with_what_they_induce_μB": {"Fe": 1.17}, "chief_couplings": [{"pair": "Fe–Fe", "distance_Å": 3.27, "neighbours": 2, "spins": "parallel", "J_meV": 31.2}, {"pair": "Fe–Fe", "distance_Å": 5.69, "neighbours": 4, "spins": "opposed", "J_meV": -5.4}, {"pair": "Fe–Fe", "distance_Å": 6.54, "neighbours": 2, "spins": "parallel", "J_meV": 9.0}, {"pair": "Fe–Fe", "distance_Å": 7.33, "neighbours": 4, "spins": "opposed", "J_meV": -2.6}, {"pair": "Fe–Fe", "distance_Å": 9.59, "neighbours": 4, "spins": "parallel", "J_meV": 0.8}, {"pair": "Fe–Fe", "distance_Å": 9.81, "neighbours": 2, "spins": "parallel", "J_meV": 3.6}]}, "structure": {"cell": {"a": 9.015, "b": 3.268, "c": 10.903}, "sites": [["Zr", "2a", 0, 0, 0], ["Zr", "2b", 0.5, 0, 0.1533], ["Zr", "4c", 0.195, 0, 0.7111], ["Zr", "4c", 0.3043, 0, 0.4416], ["Fe", "2a", 0, 0, 0.3079], ["Ni", "2b", 0.5, 0, 0.8495]], "relaxed_in": "r²SCAN", "starting_structure": "a calculated one from the Open Quantum Materials Database"}, "ground_state": {"method": "r²SCAN", "program": "dft", "energy_above_hull_meV_per_atom": 46, "magnetic_order": "antiferromagnetic"}, "notes_on_the_results": {"notes": ["In this calculation it is a metal. The moments on Zr2 (0.14 μB), Zr3 (0.25 μB), Zr4 (0.15 μB) and Ni (0.12 μB) count as induced, and not as spins. Induced moments are by Hirshfeld's partitioning.", "All of one atom's couplings add up to: Fe +130 meV. In such a sum each counts as positive where it favours this order. The model fades them out between 12 and 24 Å, and each sum is of the faded ones, though the chief couplings are given whole. In the model, parallel spins lie 34 meV per spin above this order, with the structure held.", "In the model this order is stable against every small turn, so no spiral, canting or other order lies lower.", "In one direction its order has next to no stiffness, since its layers or chains are hardly coupled or since couplings cancel, and a lone layer or chain of such spins never quite orders. So the Monte Carlo's figure is only an estimate: the temperature at which the order spreads across the finite sample that was simulated, or across one of its layers. Whether and where the real crystal orders would depend on its anisotropy and on quantum fluctuations, which are left out.", "The magnons are from linear spin-wave theory without anisotropy. The higher magnons would be broadened by the electrons' spin flips. The model holds these small moments at a fixed size, so its magnons may be far off.", "The response is on a k-mesh of 324 points, with a smearing of 0.1 eV.", "Moments this small change their size as they turn, which the model leaves out, so the temperatures may be wrong by a factor of two or more.", "A metal's distant couplings converge slowly. In our test on 142 metals of up to 16 atoms, by the force theorem, a k-mesh 1.5 times as fine, with the couplings faded out by 36 Å, changed the mean-field temperature by a median 1%. It changed those stiffnesses and magnon speeds that we would give as values by a median 3%, and one in ten by over 14%, and it reversed the order's stability against small turns in 9 of the metals."]}, "run_times": {"this_property": ["r²SCAN single point (16 atoms, 60 k-points, spin-polarised, light settings): 27 s on 4 vCPUs (AMD EPYC).", "r²SCAN single point with exchange couplings (16 atoms, 324 k-points, spin-polarised): 28 min on 60 vCPUs (Intel Xeon).", "UppASD, classical Heisenberg Monte Carlo temperature scan with the model's ground state and spin waves (2 spins and 366 couplings per cell, supercells of some thousands of spins): 3.7 min on 2 vCPUs (AMD EPYC).", "Together these used 28 vCPU-hours."]}}